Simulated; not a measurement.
{"formula": "MgMnAu2O6", "space_group": "C2/c", "property": "Bader charges", "method": {"name": "r²SCAN+U (U = 1.7 eV on Mn), with Bader's analysis of the density", "program": "our DFT code", "known_error": "In our tests on over 100 crystals, our DFT code's and VASP's mean charges of an element differed by 0.01 e in the median, and by about 0.3 e at most, in perchlorates, where our DFT code's match a calculation with all the electrons."}, "notes": ["Sites are numbered by element in the order of the structure's list, and are given only where an element's atoms differ by 0.05 e or more.", "A Bader charge is not an oxidation state: in a salt it's usually smaller, and in an alloy it also counts how the atoms share the space.", "Our own script averages the atoms' charges, and gives any maximum of the density on a bond between two like atoms of a non-metal or metalloid to those atoms.", "The values leave out spin–orbit coupling.", "The remaining notes are on the crystal's structure and ground state.", "In our tests on oxides, the gap in r²SCAN with a U missed measured ones by 0.5 eV on average, and was about as often too wide as too narrow.", "r²SCAN+U can choose the wrong magnetic order, or give one to a crystal that really has none."], "values": {"mean_charges_e": {"Mg": 1.76, "Mn": 1.96, "Au": 1.22, "O": -1.03}, "charges_of_unlike_sites_e": {"O1": -0.85, "O2": -1.19, "O3": -1.03}, "mean_basin_volumes_Å3": {"Mg": 4.5, "Mn": 6.9, "Au": 16.5, "O": 12.1}}, "structure": {"cell": {"a": 10.067, "b": 9.324, "c": 5.038, "beta": 97.16}, "sites": [["Mg", "4e", 0, 0.0781, 0.25], ["Mn", "4e", 0, 0.7344, 0.25], ["Au", "8f", 0.2338, 0.3436, 0.2454], ["O", "8f", 0.1022, 0.3986, 0.9401], ["O", "8f", 0.1052, 0.0966, 0.9257], ["O", "8f", 0.1147, 0.2289, 0.4701]], "relaxed_in": "r²SCAN+U (U = 1.7 eV on Mn)", "starting_structure": "a calculated one from the Alexandria database"}, "ground_state": {"method": "r²SCAN+U", "program": "our DFT code", "energy_above_hull_meV_per_atom": 166, "magnetic_order": "antiferromagnetic"}, "run_times": {"this_property": ["Our DFT code, r²SCAN+U single point with Bader charges (40 atoms, 90 k-points, spin-polarised): 2.0 min on 16 vCPUs (AMD EPYC)."]}}